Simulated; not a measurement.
{"formula": "TiAuZn", "space_group": "P6_3/mmc", "property": "optical response and colour of a metal", "method": {"name": "r²SCAN", "program": "dft", "known_error": "In our tests on 21 metals, its reflectance near 633 nm missed the measured one by 4 percentage points in the median, but by 19 to 28 in copper, TiN and AuAl₂, and in an earlier test by 38 in VN."}, "notes": ["The spectrum is that of independent particles, without local fields or spin–orbit coupling. The free electrons' damping isn't calculated, but taken as 0.1 eV. The transitions between bands are smeared by 0.1 eV, and their lifetimes, which would smooth peaks and dips, are left out.", "A reflectance is a flat surface's at normal incidence, and the colour is that of its mirror reflection in daylight. They and ε are means over polarisations. The film is free-standing and has that mean ε, and the sunlight is AM1.5G. The sphere is far smaller than the wavelength, and a value for a range is a mean over photon energy.", "The lowest plasmon is taken as the first energy at which ε₁ rises through zero with an ε₂ under 2, or under 5 if that zero is sharp. The strongest peak of energy loss can lie far higher. Over 8 eV ε₁ often grazes zero, so the plasmon can be many eV wide, and another zero could have counted. Its energy hasn't been tested against measurement."], "caution": "Some of these results are doubtful; see the notes after them.", "values": {"unscreened_plasma_energy_of_free_electrons_eV": 2.77, "least_unscreened_plasma_energy_over_polarisations_eV": 2.65, "polarisation_of_plasmon_and_onset": "none, as they are those of the mean ε", "lowest_plasmon_eV": 12.45, "interband_onset_eV": null, "reflectance_percent": {"450 nm": 50, "550 nm": 59, "633 nm": 62, "650 nm": 62}, "permittivity_at_633_nm": {"ε1": -6.9, "ε2": 22}, "interband_ε2": {"0.5 eV": 82, "0.75 eV": 39, "1 eV": 38, "1.25 eV": 39, "1.5 eV": 30, "2 eV": 21, "3 eV": 9.3, "5 eV": 9.7}, "plasmonic_quality_−ε1/ε2_at_633_nm": 0.31, "colour_CIELAB": {"L*": 81, "a*": 1, "b*": 9, "C*": 9}, "sunlight_absorbed_by_an_opaque_piece_percent": 41, "daylight_through_a_10_nm_film_percent": 27, "width_of_hyperbolic_range_eV": 0.0, "absorption_of_a_small_sphere_in_water_um2_per_um3": {"400 to 700 nm": 19, "700 to 1350 nm": 3.9}, "mean_interband_ε2_from_800_to_2500_nm": 41}, "structure": {"cell": {"a": 4.431, "c": 5.586}, "sites": [["Ti", "2a", 0, 0, 0], ["Au", "2c", "1/3", "2/3", 0.25], ["Zn", "2d", "1/3", "2/3", 0.75]], "relaxed_in": "r²SCAN", "starting_structure": "a guess, made by putting other elements into another crystal's structure, and relaxing or resizing it with learned potentials"}, "ground_state": {"method": "r²SCAN", "program": "dft", "energy_above_hull_meV_per_atom": 0, "magnetic_order": "antiferromagnetic"}, "notes_on_the_results": {"notes": ["The free electrons' plasma energy is 2.77 eV (2.7 across c and 2.8 along c). The mean ε₁ first rises through zero at 0.85 eV, but with an ε₂ of 38 that is too damped to count as a plasmon. The lowest zero that is sharp, or has little loss, is the plasmon at 12.45 eV.", "Up to 8 eV, the mean ε₂ of the transitions between bands has a local peak of 15 at 4.2 eV. It is already over 1 at 0.3 eV, the lowest energy that is looked at, so no onset is given. A clear window, in which it stays under 1 just above the plasmon, is looked for only where the plasmon lies under 5 eV.", "At 633 nm, by axis, ε is −1.1 + 23i across c and −19 + 20i along c. Depending on the polarisation, it reflects 57% across c and 74% along c, a contrast of 18 points by the unrounded values.", "Between 0.5 and 5 eV, a small sphere of it in water absorbs with its most prominent peak at 3.04 eV, where its cross-section for each volume is 32 μm² per μm³ and ε is −1.6 + 7.0i for the polarisation that absorbs most. By 5 eV that cross-section has risen further, to 50. The sphere's plasmon needs ε₁ near −3.5 and a small ε₂.", "From 0.60 eV to 1.92 eV, ε₁ is negative for one polarisation and positive for another, and that is the widest of several such stretches. But to count as hyperbolic it has to be larger in size than ε₂ in both, and no such range is 0.05 eV wide. Within that stretch it comes nearest at 0.77 eV, where ε is 13 + 26i across c and −42 + 67i along c.", "r²SCAN puts the filled d bands of Au too high, so any transitions from them begin too low, in a true metal by some tenths of an eV. These are the figures of the magnetic order that is given, and can change much with that order. The plasma energy and colour can be far off if the moments are false. Its magnetic order, with its orbitals, has less symmetry than the structure, and so adds to any difference between polarisations. Domains, or warmth, would average that part out.", "The remaining notes are on the crystal's structure and ground state.", "Only some starts reach its moments, and DFT often gives such a metal moments that the real one lacks, so this one's may not be real.", "In its magnetic order, a distortion shifts atoms by up to 0.03 Å, which is averaged out in the structure that is given."]}, "run_times": {"this_property": ["r²SCAN single point with independent-particle optics (12 atoms, 864 k-points, 165 bands, k·p interpolation between the k-points, spin-polarised): 3.8 min on 16 vCPUs (AMD EPYC)."]}}